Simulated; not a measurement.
{"formula": "TaWB", "space_group": "Cmcm", "property": "surface energy and work function", "of": {"face": "(0 1 0)", "termination": "B, with Ta at 0.76 Å beneath it as cut"}, "method": {"name": "r²SCAN on a slab", "program": "dft", "known_error": "In our r²SCAN tests, work functions were 0.2 eV too low on average and up to 0.7 (37 faces of 16 crystals), and five elements' mean surface energies within 21% of measurement; compounds' are untested."}, "notes": ["The surface stress is rough: in our test on one face of a metal, it went from 0.8 to 1.9 N/m with the mesh and the thickness.", "The cut breaks 38.8 Ta–B (2.43 Å), 19.4 B–B (1.90 Å) and 19.4 Ta–Ta (3.01 Å) bonds per nm², for the two new faces together.", "The slab is bare and stoichiometric. A learned potential (PET-OMat) chose its cut and starting positions, from which r²SCAN relaxed it. A reconstruction may have been missed, and no other thickness was tried.", "The values leave out spin–orbit coupling."], "values": {"surface_energy_J_per_m2": 3.46, "work_function_eV": 5.08, "tensile_surface_stress_averaged_over_directions_N_per_m": 3.4, "outer_atoms_move_out_from_slab_middle_A": {"B": -0.21}}, "structure": {"cell": {"a": 3.253, "b": 14.91, "c": 3.17}, "sites": [["Ta", "4c", 0, 0.0858, 0.25], ["W", "4c", 0, 0.2997, 0.25], ["B", "4c", 0, 0.4649, 0.25]], "relaxed_in": "r²SCAN", "starting_structure": "a calculated one from the Alexandria database", "slab": {"atoms": 12, "thickness_A": 14.9, "surface_cell": {"a": 3.17, "b": 3.25, "gamma": 90.0}}}, "ground_state": {"method": "r²SCAN", "program": "dft", "energy_above_hull_meV_per_atom": 21, "magnetic_order": "none"}, "notes_on_the_results": {"notes": ["The remaining notes are on the crystal's structure and ground state.", "Spin–orbit coupling takes the ground state's density of states at the Fermi level from 0.29 to 0.23 per eV per atom."]}, "run_times": {"this_property": ["The learned potential PET-OMat, first guess at the structure, which DFT may not use (6 atoms): 9 s on 4 vCPUs (AMD EPYC).", "The learned potential PET-OMat, screening and relaxations of candidate slabs, 4 runs (at most 112 atoms): from 27 s (1 face) to 2.9 min (14 faces) on 16 vCPUs (AMD EPYC), summing to 4.5 min.", "r²SCAN relaxation in a fixed cell (12 atoms, 144 k-points, cell with vacuum, 6 steps): 17 s on 16 vCPUs (Intel Xeon).", "r²SCAN single point, 9 runs: from 9 s (12 atoms, 1,428 k-points) to 3.1 min (60 atoms, 72 k-points, cell with vacuum) on 16 vCPUs, summing to 10 min.", "r²SCAN single point (6 atoms, 2,754 k-points): 46 s on 4 vCPUs (Intel Xeon Platinum 8259CL).", "r²SCAN relaxation in a fixed cell, 4 runs (cell with vacuum): from 62 s (30 atoms, 60 k-points, 6 steps) to 3.9 min (60 atoms, 36 k-points, 7 steps) on 16 vCPUs, summing to 8.3 min.", "Together these used 6.3 vCPU-hours.", "These runs were for 5 cuts of its faces together."]}}